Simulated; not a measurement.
{"formula": "MnPtPaO6", "space_group": "C2/c", "property": "Bader charges", "method": {"name": "r²SCAN, with Bader's analysis of the density", "program": "our DFT code", "known_error": "In our tests on over 100 crystals, our DFT code's and VASP's mean charges of an element differed by 0.01 e in the median, and by about 0.3 e at most, in perchlorates, where our DFT code's match a calculation with all the electrons."}, "notes": ["A Bader charge is not an oxidation state: in a salt it's usually smaller, and in an alloy it also counts how the atoms share the space.", "Our own script averages the atoms' charges, and gives any maximum of the density on a bond between two like atoms of a non-metal or metalloid to those atoms.", "The values leave out spin–orbit coupling.", "The remaining notes are on the crystal's structure and ground state.", "Few compounds of Pa have been made, so a missing competing phase is likelier than usual.", "r²SCAN can choose the wrong magnetic order, or give one to a crystal that really has none."], "caution": "The crystal's structure or ground state is in some doubt; see the notes after the results.", "values": {"mean_charges_e": {"Mn": 1.86, "Pt": 1.55, "Pa": 2.94, "O": -1.06}, "mean_basin_volumes_Å3": {"Mn": 8.3, "Pt": 12.4, "Pa": 15.4, "O": 11.9}}, "structure": {"cell": {"a": 5.126, "b": 9.395, "c": 8.942, "beta": 90.94}, "sites": [["Mn", "4a", 0, 0, 0], ["Pt", "4e", 0, 0.3491, 0.25], ["Pa", "4e", 0, 0.6764, 0.25], ["O", "8f", 0.1525, 0.1876, 0.3728], ["O", "8f", 0.1758, 0.1462, 0.8789], ["O", "8f", 0.1839, 0.499, 0.3775]], "relaxed_in": "r²SCAN", "starting_structure": "a calculated one from the Alexandria database"}, "ground_state": {"method": "r²SCAN", "program": "our DFT code", "energy_above_hull_meV_per_atom": 189, "magnetic_order": "antiferromagnetic"}, "notes_on_the_results": {"notes": ["The remaining notes are on the crystal's structure and ground state.", "The crystal's relaxation began in space group P-31c with 18 atoms in the primitive cell, and didn't keep that symmetry.", "Against the structure on which the magnetic orders were first compared, the lowest one's relaxation strains the crystal by up to 3.2% and shifts atoms by up to 0.19 Å.", "The ground state's band edges weren't searched for again with spin–orbit coupling, so its gap with that may be too wide.", "Without a U, the gap in r²SCAN of a compound with moments on an open d shell can be several times too narrow."]}, "run_times": {"this_property": ["Our DFT code, r²SCAN single point with Bader charges (36 atoms, 384 k-points, spin-polarised): 3.0 min on 16 vCPUs (Intel Xeon)."]}}